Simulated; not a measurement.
{"formula": "WNi4Pd3", "space_group": "I4/mmm", "property": "electric field gradients and quadrupole couplings", "method": {"name": "r²SCAN", "program": "our DFT code", "known_error": "In our tests on 74 crystals, 83 quadrupole couplings of various elements lay typically 10% from the measured ones, and within 25% four times in five, though small ones can be far off."}, "notes": ["The gradients are for atoms at rest. Vzz is the tensor's principal value of largest size. A coupling is the size of eQVzz/h, for the isotope's tabulated quadrupole moment Q (Stone, IAEA, INDC(NDS)-0833, 2021). A site's number counts its element's sites in the structure's order.", "Spin–orbit coupling is left out, which can move the gradients at and beside W. In our tests it moved some heavy elements' by next to nothing, and Bi's in Bi₂Se₃ by over half.", "The gradient at Ni is less sure than the known error says. In our repeats of gradients over 0.3 × 10²¹ V/m² that passed our other checks, our DFT code's and VASP's sizes differed by over a quarter at 17 of 48 sites of Ni and 12 of 44 of Ir, against 4% of all others.", "We haven't compared a gradient at W with measurement, so the known error doesn't cover it."], "caution": "Some of these results are doubtful; see the notes after them.", "values": {"sites": {"W": {"Vzz_1e21_V_per_m2": 1.69, "asymmetry": 0.0}, "Ni": {"Vzz_1e21_V_per_m2": -2.68, "asymmetry": 0.84, "Vzz_axis": "at right angles to c", "isotope": "61Ni", "quadrupole_coupling_size_MHz": 10.5, "highest_NQR_line_MHz": 5.84}, "Pd1": {"Vzz_1e21_V_per_m2": -5.14, "asymmetry": 0.0, "isotope": "105Pd", "quadrupole_coupling_size_MHz": 82.1, "highest_NQR_line_MHz": 24.6}, "Pd2": {"Vzz_1e21_V_per_m2": 0.7, "asymmetry": 0.0, "isotope": "105Pd", "quadrupole_coupling_size_MHz": 11.1, "highest_NQR_line_MHz": 3.34}}}, "structure": {"cell": {"a": 3.811, "c": 14.037}, "sites": [["W", "2a", 0, 0, 0], ["Ni", "8g", 0, 0.5, 0.1203], ["Pd", "2b", 0, 0, 0.5], ["Pd", "4e", 0, 0, 0.2521]], "relaxed_in": "r²SCAN", "starting_structure": "a calculated one from the Alexandria database"}, "ground_state": {"method": "r²SCAN", "program": "our DFT code", "energy_above_hull_meV_per_atom": 102, "magnetic_order": "none"}, "notes_on_the_results": {"notes": ["By Löwdin's projections, Ni's d orbitals hold 8.81 electrons, and dxy + dx²−y² − (dxz + dyz)/2 − dz² is −0.07, with z along the axis of Vzz. These counts move charge from anions to cations, so they compare only between sites with like neighbours, and to about 0.03 electron. A positive imbalance makes Vzz more positive, but uneven p orbitals, which aren't counted, often outweigh it.", "The gradient at Pd1 and Pd2 is what is left of large parts that cancel. In our repeats of gradients over 0.3 × 10²¹ V/m² that passed our other checks, our DFT code's and VASP's sizes differed by over a quarter at 3 of 36 sites of Pd and 12 of 55 of Pt.", "At W, Pd1 and Pd2, a coarser mesh of k-points may change the gradient by up to a quarter, or by 0.04 × 10²¹ V/m² where it is small.", "Where the asymmetry is near 1, Vzz's sign and axis say little."]}, "run_times": {"this_property": ["Our DFT code, r²SCAN single point with electric field gradients (8 atoms, 3,888 k-points): 20 s on 16 vCPUs (Intel Xeon).", "Our DFT code, r²SCAN single point with electric field gradients (8 atoms, 1,728 k-points): 51 s on 4 vCPUs (Intel Xeon).", "Our DFT code, r²SCAN single point (8 atoms, 972 k-points): 32 s on 4 vCPUs (Intel Xeon).", "Together these used 11 vCPU-minutes."]}}